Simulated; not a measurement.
{"material": "amorphous Hf₀.₉Al₀.₁O₁.₉₅ on monolayer WSe₂", "family": "amorphous insulators on monolayer channels", "design": {"channel": "WSe2", "host": "Hf", "guest": "Al", "share": 0.1, "nitrogen": 0}, "what": "one periodic stack of amorphous Hf₀.₉Al₀.₁O₁.₉₅ and monolayer WSe₂, with two interfaces", "formula": "Al4Hf36W12H8O82Se24", "method": "A stack is periodic, with one perfect trigonal prismatic sheet of 12 formula units between the two faces of a film of the insulator. The film was melted and quenched alone by the learned potential PET-MAD, with every mass set to 25 u, and four hydrogens on each face, which extra anions balance (two H₂O in an oxide). Restraints kept it within 21 Å, the anions apart, and each hydrogen on an anion near its face. That potential, with D3's dispersion, laid the sheet on the film and set the stack's height. Then r²SCAN+rVV10 relaxed its atoms for up to about eight steps at Γ, and r²SCAN at one other k-point lined up the sheet and the film's middle by the potentials at their atoms. The insulator's edges are medians over 6 cells of the glass alone, which PET-MAD quenched and r²SCAN relaxed. They are from PBE0 with 1/ε∞ of exact exchange, in one snapshot of PET-MAD's zero-point and 300 K vibrations. The sheet is cut from the 2H crystal, as r²SCAN+rVV10 relaxes that. Its edges are the free sheet's in HSE06, each moved as spin–orbit coupling moves r²SCAN's. The code is our DFT code, but for the crystal, the spin–orbit shifts and the glass's ε∞, which are VASP's.", "check_against_measurements": {"summary": "This method failed its check, against 20 barriers for holes by photoemission on MoS₂ and WS₂ of one or more layers. A change of insulator was 1.31 eV off (root mean square), where 0.5 was allowed and predicting no change gives 1.28. The values were 1.0 eV off, and the worst, one each of TiO₂ and ZnO, 2.5 eV. Three changes of channel on silica were 0.95 eV off, against 0.57. Six conduction edges by internal photoemission were from 0.4 eV too low to 1.4 eV too high. These figures are from before hydrogen was tethered to the anions in the melt. The channel's gap, which the barrier for electrons subtracts, is unchecked, as are the density, the permittivity and the bonds.", "properties": {}}, "caveats": ["The barriers rest on the dipoles of the film's faces, which the potential and the assumed amount of hydrogen set, and the standard errors leave that out. The potential feels no long-range field, and nothing keeps a film unpolarised. So a stack's barriers are for the film's middle, between faces whose own can differ by 2 eV. An insulator that is grown on a sheet may meet it quite differently, and its screening of the sheet's gap isn't included.", "A stack has a gap if r²SCAN gives it over 0.3 eV at its one k-point. The others are averaged in, and the mean is unsound if they are the majority.", "By our own rule, a cell is partly crystallised if its cations' strongest Bragg peak is over half a perfect crystal's. Glassy ones have 0.15 to 0.4 of it, and some lie between.", "The hybrid's gaps of these glasses can miss those of real films by about 2 eV either way. Silica's is 9.9 eV against a measured 8.9 (Afanas'ev and Stesmans, 2000).", "The quick quench leaves defects in some films, such as molecules of water, or silicon with under four anions."], "this_stack": {"electron_barrier_ev": 1.634, "hole_barrier_ev": 2.67, "r2scan_gap_at_one_k_point_ev": 2.293}, "mean_of_all_stacks": {"electron_barrier_ev": 1.352, "hole_barrier_ev": 2.952, "percent_with_a_gap": 100.0}, "partly_crystallised": false, "strongest_bragg_peak_of_the_cations": 0.254, "closest_pair_across_without_hydrogen": {"atoms": "Se–O", "angstrom": 2.89}, "hydrogens_on_no_anion": 0, "oxygens_with_two_or_more_hydrogens": 0, "quench_ps": 13.8, "structure_from_learned_potential": {"lattice_angstrom": [[11.424, 0.0, 0.0], [-5.712, 9.894, 0.0], [0.0, 0.0, 25.245]], "sites_fractional": [["W", 0.1839, 0.6705, 0.0639], ["Se", 0.8541, 0.3375, 0.0001], ["Se", 0.8483, 0.3366, 0.1305], ["W", 0.3482, 0.0034, 0.0631], ["Se", 0.0167, 0.6702, 0.9985], ["Se", 0.0153, 0.6709, 0.1284], ["W", 0.181, 0.1694, 0.0645], ["Se", 0.8486, 0.8372, 0.9977], ["Se", 0.8487, 0.8368, 0.1297], ["W", 0.3486, 0.5036, 0.0644], ["Se", 0.0156, 0.1708, 0.9986], ["Se", 0.0148, 0.1684, 0.1311], ["W", 0.5161, 0.8372, 0.0633], ["Se", 0.1822, 0.5026, 0.9984], ["Se", 0.184, 0.5058, 0.1309], ["W", 0.5145, 0.3368, 0.0635], ["Se", 0.1813, 0.0039, 0.9977], ["Se", 0.1824, 0.0028, 0.1297], ["W", 0.6821, 0.6709, 0.0637], ["Se", 0.3462, 0.3361, 0.9988], ["Se", 0.349, 0.3368, 0.13], ["W", 0.8487, 0.0035, 0.064], ["Se", 0.5149, 0.6693, 0.9977], ["Se", 0.5158, 0.6712, 0.1297], ["W", 0.6831, 0.1703, 0.0636], ["Se", 0.349, 0.8365, 0.9975], ["Se", 0.35, 0.8381, 0.129], ["W", 0.8491, 0.5029, 0.0641], ["Se", 0.5159, 0.1709, 0.9973], ["Se", 0.5151, 0.1702, 0.129], ["W", 0.0153, 0.8382, 0.0635], ["Se", 0.683, 0.5037, 0.9983], ["Se", 0.6814, 0.5033, 0.1293], ["W", 0.018, 0.337, 0.0657], ["Se", 0.6832, 0.0042, 0.9975], ["Se", 0.6816, 0.0036, 0.1296], ["O", 0.7855, 0.5259, 0.6357], ["O", 0.7769, 0.3783, 0.7198], ["Hf", 0.8619, 0.9904, 0.6338], ["O", 0.3897, 0.3392, 0.4634], ["O", 0.1888, 0.3117, 0.6027], ["O", 0.7329, 0.9986, 0.495], ["O", 0.127, 0.1732, 0.8023], ["Hf", 0.6024, 0.3806, 0.6158], ["O", 0.2682, 0.9724, 0.7368], ["Hf", 0.7909, 0.2063, 0.7301], ["O", 0.3095, 0.4417, 0.849], ["O", 0.9992, 0.3071, 0.7124], ["Hf", 0.1093, 0.9164, 0.68], ["O", 0.4259, 0.5371, 0.4003], ["O", 0.2254, 0.7612, 0.5041], ["Hf", 0.5624, 0.4843, 0.4256], ["Hf", 0.1535, 0.4774, 0.6891], ["O", 0.9736, 0.0034, 0.7052], ["O", 0.1159, 0.0536, 0.5106], ["O", 0.5539, 0.0773, 0.4975], ["O", 0.5397, 0.5061, 0.6475], ["O", 0.6289, 0.874, 0.3884], ["O", 0.3678, 0.8261, 0.7979], ["Hf", 0.3132, 0.2759, 0.8275], ["Hf", 0.4229, 0.0327, 0.6776], ["O", 0.0953, 0.5214, 0.8515], ["O", 0.9042, 0.1337, 0.3027], ["Hf", 0.1802, 0.9208, 0.4899], ["O", 0.2812, 0.9502, 0.3311], ["O", 0.9421, 0.0589, 0.4185], ["O", 0.0045, 0.72, 0.6425], ["O", 0.7151, 0.5823, 0.7304], ["Hf", 0.551, 0.8661, 0.7555], ["O", 0.4223, 0.8459, 0.6942], ["Hf", 0.4932, 0.8014, 0.6297], ["O", 0.3252, 0.1122, 0.8684], ["O", 0.0789, 0.7932, 0.4325], ["O", 0.5609, 0.1399, 0.3806], ["Hf", 0.9437, 0.0441, 0.7774], ["O", 0.0492, 0.7824, 0.5465], ["O", 0.8505, 0.8577, 0.533], ["O", 0.0908, 0.5086, 0.6153], ["O", 0.6835, 0.3899, 0.8156], ["O", 0.1521, 0.72, 0.2415], ["O", 0.2595, 0.5509, 0.761], ["Al", 0.327, 0.6809, 0.5082], ["Hf", 0.441, 0.7264, 0.3912], ["O", 0.2756, 0.1056, 0.6549], ["Hf", 0.8686, 0.4207, 0.8453], ["O", 0.0778, 0.613, 0.3593], ["O", 0.5994, 0.7744, 0.6933], ["O", 0.1554, 0.8243, 0.83], ["Hf", 0.4587, 0.2058, 0.5024], ["O", 0.0739, 0.2752, 0.4898], ["O", 0.879, 0.4734, 0.4337], ["O", 0.5245, 0.011, 0.6146], ["Hf", 0.3832, 0.4813, 0.5944], ["O", 0.6457, 0.4452, 0.364], ["Hf", 0.9468, 0.0576, 0.4963], ["O", 0.5344, 0.6653, 0.5719], ["O", 0.7885, 0.0992, 0.6645], ["Hf", 0.9446, 0.2017, 0.3754], ["Hf", 0.0502, 0.3528, 0.5587], ["O", 0.8522, 0.2689, 0.8065], ["Hf", 0.8728, 0.7174, 0.5829], ["O", 0.3418, 0.7335, 0.5776], ["O", 0.7345, 0.3188, 0.9028], ["O", 0.9445, 0.1307, 0.5735], ["O", 0.8441, 0.2779, 0.5508], ["O", 0.0999, 0.6116, 0.7134], ["O", 0.9525, 0.5799, 0.7905], ["O", 0.4753, 0.3682, 0.8898], ["Hf", 0.1768, 0.6611, 0.7892], ["Hf", 0.2199, 0.7641, 0.3125], ["O", 0.4225, 0.323, 0.57], ["O", 0.5271, 0.7103, 0.7967], ["O", 0.8747, 0.6178, 0.8786], ["O", 0.5345, 0.2566, 0.6767], ["O", 0.4482, 0.2107, 0.7902], ["O", 0.7684, 0.5498, 0.539], ["O", 0.4097, 0.8877, 0.4083], ["Hf", 0.2512, 0.4098, 0.447], ["O", 0.6315, 0.3465, 0.4592], ["O", 0.7537, 0.0156, 0.7703], ["O", 0.7899, 0.1967, 0.4185], ["O", 0.2464, 0.873, 0.6381], ["O", 0.9073, 0.8943, 0.8236], ["Hf", 0.343, 0.994, 0.8104], ["Hf", 0.5571, 0.2533, 0.8699], ["O", 0.8791, 0.3552, 0.3342], ["Hf", 0.7222, 0.3313, 0.3851], ["Hf", 0.5873, 0.3737, 0.7463], ["O", 0.7892, 0.776, 0.6407], ["O", 0.2773, 0.5025, 0.5269], ["O", 0.36, 0.7188, 0.3216], ["Hf", 0.6515, 0.7842, 0.514], ["O", 0.9856, 0.7816, 0.7383], ["O", 0.4867, 0.7742, 0.4782], ["O", 0.6555, 0.6506, 0.4652], ["Al", 0.6569, 0.6581, 0.6825], ["Hf", 0.6721, 0.0909, 0.5597], ["O", 0.3341, 0.0697, 0.4436], ["O", 0.5694, 0.076, 0.7371], ["O", 0.6746, 0.9162, 0.5887], ["Hf", 0.6175, 0.0139, 0.4313], ["Hf", 0.8056, 0.4136, 0.5101], ["O", 0.248, 0.5973, 0.4403], ["Hf", 0.0779, 0.6236, 0.4442], ["Hf", 0.1548, 0.7129, 0.5901], ["Al", 0.3961, 0.5453, 0.7944], ["O", 0.4388, 0.4227, 0.7683], ["Hf", 0.2106, 0.1383, 0.5877], ["Hf", 0.9626, 0.7585, 0.8184], ["O", 0.0382, 0.9713, 0.6137], ["O", 0.3421, 0.568, 0.6535], ["O", 0.6251, 0.2703, 0.5584], ["Al", 0.3854, 0.0201, 0.3852], ["Hf", 0.8983, 0.5848, 0.7055], ["O", 0.0187, 0.5131, 0.5173], ["O", 0.5266, 0.0605, 0.8556], ["O", 0.3188, 0.061, 0.5488], ["O", 0.1329, 0.3433, 0.3856], ["H", 0.8713, 0.3307, 0.2973], ["H", 0.1032, 0.7314, 0.213], ["H", 0.0149, 0.522, 0.3452], ["H", 0.8831, 0.046, 0.2903], ["H", 0.4965, 0.4601, 0.8949], ["H", 0.8308, 0.619, 0.911], ["H", 0.607, 0.0577, 0.8463], ["H", 0.1481, 0.4764, 0.8582]]}, "structure_after_r2scan": {"lattice_angstrom": [[11.424, 0.0, 0.0], [-5.712, 9.894, 0.0], [0.0, 0.0, 25.245]], "sites_fractional": [["W", 0.2098, 0.7488, 0.0624], ["Se", 0.8788, 0.4176, 0.997], ["Se", 0.8762, 0.4161, 0.1291], ["W", 0.3733, 0.0804, 0.0622], ["Se", 0.0429, 0.7498, 0.9964], ["Se", 0.0423, 0.7504, 0.1275], ["W", 0.2092, 0.2489, 0.0625], ["Se", 0.8755, 0.9161, 0.9958], ["Se", 0.8752, 0.9159, 0.1284], ["W", 0.3756, 0.5824, 0.0625], ["Se", 0.0424, 0.2497, 0.9964], ["Se", 0.0422, 0.2486, 0.1286], ["W", 0.5422, 0.9161, 0.0623], ["Se", 0.2094, 0.5822, 0.9961], ["Se", 0.2102, 0.583, 0.129], ["W", 0.541, 0.4154, 0.0621], ["Se", 0.2085, 0.0829, 0.9956], ["Se", 0.2087, 0.0824, 0.1288], ["W", 0.7091, 0.7495, 0.0622], ["Se", 0.3744, 0.4162, 0.9963], ["Se", 0.3756, 0.4156, 0.1287], ["W", 0.8751, 0.0821, 0.0623], ["Se", 0.542, 0.7492, 0.9961], ["Se", 0.5428, 0.7496, 0.1285], ["W", 0.7107, 0.2493, 0.0623], ["Se", 0.3751, 0.915, 0.9958], ["Se", 0.3754, 0.9154, 0.1286], ["W", 0.8756, 0.582, 0.0626], ["Se", 0.5416, 0.247, 0.997], ["Se", 0.5418, 0.2483, 0.1278], ["W", 0.0425, 0.9176, 0.0621], ["Se", 0.7086, 0.5822, 0.9964], ["Se", 0.7079, 0.5819, 0.1282], ["W", 0.0437, 0.417, 0.0631], ["Se", 0.709, 0.0822, 0.996], ["Se", 0.709, 0.0825, 0.1286], ["O", 0.7755, 0.5038, 0.6362], ["O", 0.7685, 0.3553, 0.7195], ["Hf", 0.8528, 0.9665, 0.6342], ["O", 0.3807, 0.3168, 0.4639], ["O", 0.1819, 0.2907, 0.6037], ["O", 0.7252, 0.9773, 0.4963], ["O", 0.1245, 0.1505, 0.8008], ["Hf", 0.5936, 0.3585, 0.6166], ["O", 0.2609, 0.949, 0.737], ["Hf", 0.7818, 0.183, 0.7289], ["O", 0.2978, 0.4185, 0.8487], ["O", 0.9924, 0.2818, 0.7111], ["Hf", 0.1017, 0.8932, 0.6805], ["O", 0.4181, 0.516, 0.4011], ["O", 0.2177, 0.7394, 0.5046], ["Hf", 0.5531, 0.4617, 0.4263], ["Hf", 0.1467, 0.4547, 0.6896], ["O", 0.9633, 0.9813, 0.7052], ["O", 0.1059, 0.0292, 0.511], ["O", 0.5468, 0.0559, 0.4993], ["O", 0.5311, 0.4841, 0.6485], ["O", 0.6214, 0.8524, 0.3909], ["O", 0.3597, 0.8059, 0.7979], ["Hf", 0.3084, 0.2558, 0.8283], ["Hf", 0.4148, 0.0114, 0.6779], ["O", 0.0894, 0.5007, 0.8504], ["O", 0.8901, 0.1047, 0.305], ["Hf", 0.173, 0.8986, 0.4906], ["O", 0.2733, 0.9259, 0.3315], ["O", 0.9334, 0.0386, 0.4194], ["O", 0.9967, 0.697, 0.6429], ["O", 0.7085, 0.561, 0.7314], ["Hf", 0.5428, 0.8438, 0.756], ["O", 0.4144, 0.8241, 0.6947], ["Hf", 0.4839, 0.7777, 0.6307], ["O", 0.3232, 0.0952, 0.8698], ["O", 0.07, 0.7714, 0.4334], ["O", 0.5524, 0.1178, 0.3813], ["Hf", 0.9379, 0.0277, 0.7771], ["O", 0.0434, 0.7626, 0.5476], ["O", 0.8421, 0.8359, 0.5339], ["O", 0.0826, 0.4864, 0.616], ["O", 0.6788, 0.3669, 0.8156], ["O", 0.1418, 0.6937, 0.2414], ["O", 0.2531, 0.5316, 0.761], ["Al", 0.3182, 0.6584, 0.509], ["Hf", 0.4334, 0.7056, 0.3922], ["O", 0.2668, 0.0838, 0.6551], ["Hf", 0.8647, 0.3966, 0.8442], ["O", 0.0731, 0.5928, 0.3599], ["O", 0.5921, 0.7522, 0.6938], ["O", 0.1457, 0.8045, 0.8297], ["Hf", 0.4512, 0.1839, 0.5036], ["O", 0.0664, 0.2538, 0.4908], ["O", 0.872, 0.4514, 0.434], ["O", 0.5144, 0.9871, 0.6149], ["Hf", 0.3761, 0.4592, 0.5951], ["O", 0.6367, 0.4231, 0.3648], ["Hf", 0.9385, 0.0368, 0.497], ["O", 0.5266, 0.6417, 0.572], ["O", 0.7779, 0.0798, 0.6612], ["Hf", 0.9352, 0.1803, 0.3763], ["Hf", 0.0424, 0.3307, 0.5599], ["O", 0.8511, 0.2467, 0.8044], ["Hf", 0.8661, 0.6968, 0.5832], ["O", 0.3331, 0.7107, 0.5782], ["O", 0.7323, 0.29, 0.9011], ["O", 0.9392, 0.1084, 0.5746], ["O", 0.8373, 0.2549, 0.5516], ["O", 0.0921, 0.5883, 0.7129], ["O", 0.945, 0.5584, 0.7897], ["O", 0.4744, 0.3524, 0.8884], ["Hf", 0.169, 0.6415, 0.7885], ["Hf", 0.2141, 0.7414, 0.3118], ["O", 0.4155, 0.302, 0.5702], ["O", 0.5191, 0.6892, 0.7978], ["O", 0.8715, 0.593, 0.8787], ["O", 0.5259, 0.2345, 0.6769], ["O", 0.4408, 0.1887, 0.7902], ["O", 0.7667, 0.5295, 0.5388], ["O", 0.401, 0.866, 0.41], ["Hf", 0.2433, 0.3888, 0.4474], ["O", 0.6235, 0.3249, 0.46], ["O", 0.7451, 0.9934, 0.7683], ["O", 0.7822, 0.1766, 0.4202], ["O", 0.2385, 0.8512, 0.6386], ["O", 0.9023, 0.8757, 0.8217], ["Hf", 0.3345, 0.9725, 0.8113], ["Hf", 0.5538, 0.2326, 0.8708], ["O", 0.8706, 0.3339, 0.3348], ["Hf", 0.7137, 0.3104, 0.3858], ["Hf", 0.58, 0.3507, 0.7473], ["O", 0.7806, 0.7527, 0.6413], ["O", 0.2701, 0.4814, 0.5275], ["O", 0.3564, 0.6996, 0.3218], ["Hf", 0.6427, 0.762, 0.5146], ["O", 0.9784, 0.7594, 0.7383], ["O", 0.4782, 0.7519, 0.4794], ["O", 0.6465, 0.6264, 0.4669], ["Al", 0.6494, 0.6356, 0.6834], ["Hf", 0.6658, 0.0684, 0.562], ["O", 0.3272, 0.0478, 0.4443], ["O", 0.5619, 0.0558, 0.7366], ["O", 0.6656, 0.8914, 0.5891], ["Hf", 0.6087, 0.9935, 0.4329], ["Hf", 0.7987, 0.3903, 0.5107], ["O", 0.2398, 0.5762, 0.4409], ["Hf", 0.0692, 0.602, 0.4448], ["Hf", 0.147, 0.6907, 0.591], ["Al", 0.388, 0.524, 0.7952], ["O", 0.4332, 0.4029, 0.7693], ["Hf", 0.1998, 0.1147, 0.5882], ["Hf", 0.9525, 0.7356, 0.8186], ["O", 0.0291, 0.9464, 0.6142], ["O", 0.3357, 0.5484, 0.6538], ["O", 0.619, 0.2496, 0.5594], ["Al", 0.3767, 0.9972, 0.3857], ["Hf", 0.8903, 0.5622, 0.7057], ["O", 0.0115, 0.4909, 0.5179], ["O", 0.5176, 0.0376, 0.8561], ["O", 0.3103, 0.0397, 0.5497], ["O", 0.1242, 0.3217, 0.3865], ["H", 0.8643, 0.313, 0.2976], ["H", 0.11, 0.7283, 0.2136], ["H", 0.0082, 0.5026, 0.3459], ["H", 0.8563, 0.013, 0.2939], ["H", 0.5094, 0.4479, 0.8928], ["H", 0.8303, 0.5937, 0.9119], ["H", 0.596, 0.028, 0.8509], ["H", 0.1435, 0.4567, 0.8568]]}, "definitions": "The barrier for holes is the channel's valence edge less the insulator's, and that for electrons is the insulator's conduction edge less the channel's. By our own rule, the glass's valence edge passes over one filled level for every 20 anions, which in oxides usually puts it 0.2 to 0.7 eV under the highest, and with nitrogen can put it further. Its conduction edge passes over up to as many empty levels that are spread over fewer than ten atoms.", "run_times": ["r²SCAN and HSE06 on the channel in our DFT code, 2 runs (3 to 12 atoms): 24 to 45 s each on 16 vCPUs (AMD EPYC, Intel Xeon).", "melt, quench and vibrations of the glass with PET-MAD, 6 runs (103 atoms): 2,058 to 2,235 s each on 4 vCPUs (AMD EPYC).", "r²SCAN relaxation of the glass in our DFT code, 6 runs (103 atoms): 117 to 565 s each on 16 vCPUs (AMD EPYC, Intel Xeon).", "levels of the glass in our DFT code, once with HSE06 and twice with dielectric-dependent PBE0, 6 runs (103 atoms): 446 to 1,844 s each on 16 vCPUs (AMD EPYC, Intel Xeon).", "melt and quench of the film with PET-MAD, 16 runs (130 atoms): 1,021 to 3,167 s each on 4 vCPUs (AMD EPYC, Intel Xeon).", "relaxation of the sheet on the film with PET-MAD and D3, 16 runs (166 atoms): 396 to 770 s each on 4 vCPUs (AMD EPYC, Intel Xeon).", "r²SCAN+rVV10 relaxation of the stack in our DFT code, 16 runs (166 atoms): 118 to 363 s each on 16 vCPUs (AMD EPYC, Intel Xeon)."]}